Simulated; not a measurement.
{"what": "The passage of one Al atom through monolayer 1H-MoS₂ with one S vacancy in the upper face, at 2% biaxial tension.", "series": ["Metals through monolayer 1H-MoS₂ with one S vacancy in the upper face, at 2% biaxial tension (the metal changes)", "Al through monolayer 1H-MoS₂ with one S vacancy in the upper face, under biaxial tension (the strain changes)"], "method": "Plane-wave PAW DFT in our DFT code, with a smooth cutoff about 450 eV, Gaussian smearing of 0.01 eV, a dipole correction and a search for lower electronic states at each minimum and top. Structures, and every value that names no other method, are from r²SCAN+rVV10 on Γ alone, at its own lattice constant. The values of HSE06+rVV10, rev-vdW-DF2, RPBE are single points at those structures, and not their own minima or saddles. HSE06's rVV10 has our DFT code's own fitted damping. RPBE has no dispersion. Each value under energies includes the change that r²SCAN+rVV10 gave on a Γ-centred 3×3 k-mesh. The periodic cell is neutral, with one guest, and the sheet free-standing, with no substrate, metal film or field. Energies are static, with no zero-point or thermal terms, and with collinear spin and no spin–orbit coupling.", "search": "The learned potential PET-MAD-S 1.6 proposed the structures: it dropped the atom on up to ten spots of each face (or of one, where they're alike) and put it at 16 random places in the sheet, all within 2.5 Å of the defect's middle, and relaxed 12 ways through, of which 3 had their minima relaxed in DFT. The minima and tops given here were then relaxed in r²SCAN+rVV10, with every atom free and the cell fixed, the tops by a climbing elastic band. The atom was also dropped into the widest channel in r²SCAN+rVV10 itself. The path is the lowest over all those hops, which may be joined through copies by symmetry. Hops that looked far lower than the highest weren't climbed. No path was tried on which the atom stays behind in place of one of the sheet's, so a lower route may exist. The landings and the path were chosen on the coarser k-mesh. In choosing the deepest minimum, one more within 0.15 eV of the lowest was also compared on the finer one.", "lab_check": "The barriers are unchecked, as we found no measured one for a metal's passage through a known opening. Against related measurements, mostly on supported sheets or bulk crystals, r²SCAN+rVV10 missed two of our marks. Taking a top under the free atom's energy plus 0.3 eV as passable, it gave 4 of 5 reported outcomes (3 of them inferred with DFT's help), but not the only one that was blocked, Au at bilayer silica. For K on graphene it gave a binding 46% (0.46 eV) stronger, and a height just over 7% lower, than those on graphite, against marks of 25% and 7%. It met our marks on 6 bond lengths in graphene's holes (1.2% off on average; 4 are EXAFS fits of N-doped carbon powders) and on adatoms' sites and magnetism (5 of 6 right, but not Co's site).", "known_errors": "The search can miss a lower path or minimum. A second one, with other random starts and twice the effort, moved 5 of 58 random cases' barriers by over 0.1 eV: one down by 0.4 eV (53%), and four up by 8 to 14%. Another learned potential led DFT to a barrier over 0.1 eV lower in 2 of 27 (by 4 to 5%), and to such a deeper minimum in 1 of 28 (by 7% of its binding). Cells about twice as large moved 10 barriers by 0.05 eV on average (1.5% of their mean, but 45% of the smallest), and their binding energies by up to 7%, though the cases that depend most on the k-mesh weren't among them. In 4 cases VASP, on the same structures, differed by up to 0.02 eV in the barrier (at most 8%) and up to 0.13 eV in the binding energy (29% of that one).", "definitions": "A minimum counts if the guest has pulled none of the sheet's atoms from its place and lies within 3.3 Å of the defect's axis, or else only where no other was found. A landing is the lowest such one that an atom dropped from that side relaxed into, which can lie within the sheet, or at which the proposed paths stopped at over 2.1 Å from the middle on that side, if the way from there has the same top. A barrier is the path's top over that landing, so it leaves out the energy to get away again afterwards. The binding energy is the free atom's and the empty sheet's, less that of the deepest minimum that counts, which needn't lie on the path. A height is over the sheet's middle plane, as that lies about the atom. The solid metal is fcc Al.", "empty_sheet": {"cell": "Mo27S53", "unstrained_lattice_constant_A": 3.172, "faces_are_alike": false, "widest_straight_channel_radius_to_the_nuclei_A": 1.81, "cell_moment_muB": {"r²SCAN+rVV10": 0.0, "HSE06+rVV10": 0.0, "rev-vdW-DF2": 0.0, "RPBE": 0.0}, "highest_filled_and_lowest_empty_level_from_the_upper_vacuum_eV": {"r²SCAN+rVV10": [-5.96, -4.96], "HSE06+rVV10": [-6.25, -4.8]}, "about": "This is the lowest form that was found from starts near the plain cut. One whose atoms have hopped to other sites could be lower.", "largest_move_as_the_opening_relaxed_A": 0.09}, "free_atom_moment_muB": {"r²SCAN+rVV10": 1.0, "HSE06+rVV10": 1.0, "rev-vdW-DF2": 1.0, "RPBE": 1.0}, "outcome": "In r²SCAN+rVV10 the cell's moment is 3 μB at the upper landing and 1 at the top, so the barrier assumes that the spin changes freely on the way.", "energies": {"barrier_from_above_eV": {"r²SCAN+rVV10": 3.14, "HSE06+rVV10": 2.94, "rev-vdW-DF2": 3.19, "RPBE": 3.23}, "barrier_from_below_eV": {"r²SCAN+rVV10": 2.52, "HSE06+rVV10": 2.27, "rev-vdW-DF2": 2.78, "RPBE": 2.84}, "binding_energy_eV": {"r²SCAN+rVV10": 3.19, "HSE06+rVV10": 3.51, "rev-vdW-DF2": 2.77, "RPBE": 2.3}, "top_over_the_free_atom_eV": {"r²SCAN+rVV10": -0.04, "HSE06+rVV10": -0.57, "rev-vdW-DF2": 0.42, "RPBE": 0.93}, "deepest_minimum_over_the_solid_metal_eV": {"r²SCAN+rVV10": 0.55}, "top_over_the_solid_metal_eV": {"r²SCAN+rVV10": 3.69}, "deepest_minimum_over_an_adatom_on_the_perfect_sheet_eV": {"r²SCAN+rVV10": -1.3, "HSE06+rVV10": -1.48, "rev-vdW-DF2": -0.97, "RPBE": -1.01}, "top_over_an_adatom_on_the_perfect_sheet_eV": {"r²SCAN+rVV10": 1.85, "HSE06+rVV10": 1.46, "rev-vdW-DF2": 2.22, "RPBE": 2.22}}, "agreement": {"barrier_from_above": "The 4 functionals span 0.29 eV (9% of r²SCAN+rVV10's value), and agree on the sign.", "binding_energy": "The 4 functionals span 1.21 eV (38% of r²SCAN+rVV10's value), and agree on the sign.", "top_over_the_free_atom": "The 4 functionals span 1.50 eV, and differ in sign."}, "rates": {"about": "log₁₀ of the passages a second of an atom at the upper landing, by Arrhenius's law with an assumed, and not calculated, attempt frequency of 10¹³ per second. It leaves out getting away on the far side, and the atom's leaving by easier ways.", "at_100_C": {"r²SCAN+rVV10": -29.4, "HSE06+rVV10": -26.7, "rev-vdW-DF2": -30.1, "RPBE": -30.6, "spread_in_decades": 3.9}, "at_400_C": {"r²SCAN+rVV10": -10.5, "HSE06+rVV10": -9.0, "rev-vdW-DF2": -10.9, "RPBE": -11.2, "spread_in_decades": 2.2}}, "landing_from_above": {"height_A": 1.99, "nearest_neighbours_A": {"Mo": [2.77, 2.77, 2.78]}, "guest_hirshfeld_moment_muB": 0.85, "guest_bader_charge_e": 0.74, "largest_move_of_a_sheet_atom_A": 0.06, "cell_moment_muB": {"r²SCAN+rVV10": 3.0, "HSE06+rVV10": 3.0, "rev-vdW-DF2": 3.0, "RPBE": 3.0}, "highest_filled_and_lowest_empty_level_from_the_upper_vacuum_eV": {"r²SCAN+rVV10": [-5.9, -5.08], "HSE06+rVV10": [-6.2, -4.9]}}, "landing_from_below": {"height_A": -3.24, "nearest_neighbours_A": {"S": [2.54, 2.57, 2.6], "Mo": [3.2]}, "guest_hirshfeld_moment_muB": 0.01, "guest_bader_charge_e": 1.01, "largest_move_of_a_sheet_atom_A": 0.1, "cell_moment_muB": {"r²SCAN+rVV10": 1.0, "HSE06+rVV10": 1.0, "rev-vdW-DF2": 1.0, "RPBE": 1.0}, "highest_filled_and_lowest_empty_level_from_the_upper_vacuum_eV": {"r²SCAN+rVV10": [-5.49, -4.86], "HSE06+rVV10": [-5.99, -4.73]}}, "top_of_the_path": {"height_A": -0.79, "nearest_neighbours_A": {"S": [2.1, 2.27, 2.36], "Mo": [2.46, 2.79]}, "guest_hirshfeld_moment_muB": 0.04, "guest_bader_charge_e": 2.26, "sheet_bonds_opened": ["Mo–S from 2.40 to 3.29 Å", "Mo–S from 2.40 to 4.53 Å"], "sheet_bonds_made": ["Mo–S from 3.97 to 2.47 Å", "Mo–S from 4.01 to 2.59 Å"], "largest_move_of_a_sheet_atom_A": 1.5, "cell_moment_muB": {"r²SCAN+rVV10": 1.0, "HSE06+rVV10": 1.0, "rev-vdW-DF2": 1.0, "RPBE": 1.0}, "highest_filled_and_lowest_empty_level_from_the_upper_vacuum_eV": {"r²SCAN+rVV10": [-5.53, -5.13], "HSE06+rVV10": [-5.84, -5.01]}, "energy_of_bending_the_sheet_alone_eV": 5.34}, "path": {"about": "From above to below, in r²SCAN+rVV10, without the finer mesh. Energies count from the landing from above, and the images' include the smearing's entropy.", "steps": [{"minimum_eV": 0.0, "height_A": 1.99, "nearest_neighbours_A": {"Mo": [2.77, 2.77, 2.78]}}, {"hop": "climbed", "top_eV": 0.13, "images_height_A": [1.99, 1.94, 1.81, 1.63, 1.52], "images_eV": [0.0, 0.02, 0.13, 0.09, 0.06], "images_cell_moment_muB": [3.0, 3.0, 1.0, 1.0, 1.0]}, {"minimum_eV": 0.06, "height_A": 1.52, "nearest_neighbours_A": {"Mo": [2.49, 2.57, 2.58]}}, {"hop": "climbed", "top_eV": 3.13, "images_height_A": [1.52, 2.02, 1.63, 1.36, 0.53, 0.07, -0.24, -0.79, -1.16], "images_eV": [0.06, 0.34, 1.82, 2.5, 2.94, 3.0, 2.9, 3.13, 2.15], "images_cell_moment_muB": [1.0, 1.0, 3.0, 1.0, 1.0, 1.0, 1.0, 1.0, 1.0], "its_dips_relaxed": [{"minimum_eV": 2.8, "height_A": 0.04, "nearest_neighbours_A": {"S": [2.22, 2.23], "Mo": [2.42, 2.62, 2.88]}}]}, {"minimum_eV": 2.15, "height_A": -1.16, "nearest_neighbours_A": {"S": [2.09, 2.26, 2.29, 2.37], "Mo": [2.49]}}, {"hop": "climbed", "top_eV": 2.36, "images_height_A": [-1.16, -1.63, -1.94, -2.49, -2.95, -3.24], "images_eV": [2.15, 2.36, 2.04, 1.77, 1.03, 0.63], "images_cell_moment_muB": [1.0, 1.0, 1.0, 1.0, 1.0, 1.0]}, {"minimum_eV": 0.63, "height_A": -3.24, "nearest_neighbours_A": {"S": [2.54, 2.57, 2.6], "Mo": [3.2]}}], "crosses_this_far_from_the_axis_A": 2.3, "higher_paths_tops_eV": [3.38, 3.38]}, "structures": {"about": "Cartesian positions in Å, from r²SCAN+rVV10, of the guest and of 24 of the sheet's atoms about its way.", "cell": [[14.561, 8.407, 0.0], [-14.561, 8.407, 0.0], [0.0, 0.0, 17.0]], "empty": ["Mo 3.20 -1.85 -0.03", "Mo 1.58 0.91 -0.06", "S 3.15 0.00 1.51", "S 3.22 0.02 -1.57", "Mo -1.58 0.91 -0.06", "S 0.00 0.00 -1.59", "S -1.57 2.73 1.51", "S -1.63 2.78 -1.57", "S 1.57 2.73 1.51", "S 1.63 2.78 -1.57", "Mo -1.61 -4.66 0.00", "S 0.00 -5.59 1.55", "S 0.00 -5.61 -1.52", "Mo -3.20 -1.85 -0.03", "S -1.58 -2.73 1.51", "S -1.59 -2.80 -1.57", "Mo 1.61 -4.66 0.00", "Mo 0.00 -1.82 -0.06", "S 1.58 -2.73 1.51", "S 1.59 -2.80 -1.57", "S -4.82 -2.78 1.53", "S -4.85 -2.80 -1.53", "S -3.15 0.00 1.51", "S -3.22 0.02 -1.57"], "landing_from_above": ["Al 0.00 -0.01 1.96", "Mo 3.23 -1.86 -0.01", "Mo 1.63 0.94 -0.07", "S 3.19 0.00 1.52", "S 3.26 -0.01 -1.57", "Mo -1.63 0.94 -0.07", "S 0.00 0.00 -1.56", "S -1.59 2.77 1.52", "S -1.62 2.83 -1.57", "S 1.59 2.77 1.52", "S 1.62 2.83 -1.57", "Mo -1.62 -4.67 0.00", "S 0.00 -5.60 1.54", "S 0.00 -5.61 -1.53", "Mo -3.23 -1.86 -0.01", "S -1.60 -2.76 1.52", "S -1.64 -2.82 -1.57", "Mo 1.62 -4.67 0.00", "Mo 0.00 -1.89 -0.07", "S 1.60 -2.76 1.52", "S 1.64 -2.82 -1.57", "S -4.84 -2.80 1.54", "S -4.86 -2.81 -1.53", "S -3.19 0.00 1.52", "S -3.26 -0.01 -1.57"], "landing_from_below": ["Al -0.02 -1.82 -3.32", "Mo 3.23 -1.85 -0.04", "Mo 1.61 0.91 -0.07", "S 3.17 -0.01 1.51", "S 3.26 0.03 -1.58", "Mo -1.65 0.97 -0.11", "S -0.01 0.02 -1.57", "S -1.59 2.75 1.51", "S -1.64 2.84 -1.59", "S 1.57 2.72 1.51", "S 1.64 2.80 -1.56", "Mo -1.60 -4.67 -0.01", "S 0.00 -5.59 1.53", "S 0.00 -5.63 -1.54", "Mo -3.24 -1.84 -0.02", "S -1.56 -2.73 1.47", "S -1.65 -2.82 -1.60", "Mo 1.62 -4.68 -0.01", "Mo 0.05 -1.88 -0.11", "S 1.60 -2.75 1.49", "S 1.66 -2.84 -1.62", "S -4.83 -2.78 1.54", "S -4.87 -2.80 -1.52", "S -3.17 0.02 1.49", "S -3.28 0.01 -1.59"], "top_of_the_path": ["Al -0.47 -2.38 -0.95", "Mo 3.56 -2.11 0.13", "Mo 1.55 1.34 -0.04", "S 2.98 -0.02 1.63", "S 3.11 -0.10 -1.36", "Mo -1.68 1.04 -0.11", "S -0.01 0.08 -1.48", "S -1.60 2.80 1.51", "S -1.67 2.89 -1.59", "S 1.53 2.98 1.60", "S 1.59 3.02 -1.65", "Mo -1.70 -4.76 -0.19", "S -0.08 -5.59 1.46", "S 0.04 -5.67 -1.60", "Mo -3.36 -1.85 -0.22", "S -1.47 -2.65 1.07", "S -2.10 -3.05 -2.10", "Mo 1.66 -4.80 0.02", "Mo 1.29 -1.10 0.19", "S 1.81 -2.95 1.65", "S 1.78 -2.88 -1.47", "S -4.82 -2.79 1.45", "S -5.03 -2.85 -1.62", "S -3.18 -0.04 1.41", "S -3.30 0.08 -1.65"]}, "run_times": ["relaxation with r²SCAN+rVV10 in our DFT code (3 atoms): 6 s on 8 vCPUs (AMD EPYC).", "starting structures, relaxed by the learned potential PET-MAD-S 1.6 (80 atoms): 47 s on 4 vCPUs (AMD EPYC).", "r²SCAN+rVV10 relaxations in our DFT code, with searches for lower electronic states, 24 runs (80 to 81 atoms): 99 to 738 s each on 16 vCPUs (AMD EPYC, AMD EPYC 9R45, Intel Xeon, Intel Xeon 6975P-C).", "a search for resting places and paths, by the learned potential PET-MAD-S 1.6 (81 atoms): 658 s on 8 vCPUs (Intel Xeon).", "r²SCAN+rVV10 climbing elastic band in our DFT code, with a search for lower electronic states at its top, 5 runs (81 atoms): 723 to 2,015 s each on 16 vCPUs (AMD EPYC, Intel Xeon).", "single points in our DFT code, with searches for lower electronic states, by r²SCAN+rVV10, rev-vdW-DF2, RPBE, 6 runs (1 to 81 atoms): 148 to 1,784 s each on 16 vCPUs (AMD EPYC, AMD EPYC 9755, Intel Xeon, Intel Xeon 6975P-C).", "HSE06+rVV10 single point in our DFT code, started from r²SCAN+rVV10's, with searches for lower electronic states, 3 runs (81 atoms): 37 to 55 s each on one H100.", "single points in our DFT code, with searches for lower electronic states, by r²SCAN+rVV10 (80 atoms): 945 s on 16 vCPUs (Intel Xeon).", "HSE06+rVV10 single point in our DFT code, started from r²SCAN+rVV10's, with searches for lower electronic states, 2 runs (1 to 80 atoms): 21 to 61 s each on one H200.", "r²SCAN+rVV10 relaxation of the solid metal in our DFT code (1 atoms): 6 s on 8 vCPUs (AMD EPYC)."]}